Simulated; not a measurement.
{"property": "XPS core-level shifts at a defect", "host": "zinc-blende ZnS", "formula": "ZnS", "space_group": "F-43m", "defect": "Al on a site of Zn next to a vacancy of S", "symbol": "Al_Zn–v_S(-1)", "charge": -1, "series": ["Core-level shifts of Al in zinc-blende ZnS", "Core-level shifts of the host's atoms around a guest on a site of Zn next to a vacancy of S in zinc-blende ZnS"], "method": "Every value is calculated by DFT, and not measured, in the plane-wave PAW program VASP 6.6.1. The cell has 216 sites, on a lattice from r²SCAN in our DFT code, with one mean-value k-point, a cutoff of 320 eV, a finer grid for the density than usual and the PAW files Al_GW, S_GW and Zn. The start is the lowest state of this charge in an earlier search of many sites, shapes and spins, in r²SCAN and HSE06. Its relaxation is in the meta-GGA r²SCAN, as a closed shell. That state's bonds, charges and core levels are used to choose at most three atoms, within 5.5 Å of the defect. On that structure, r²SCAN, the screened hybrid HSE06 and the GGA PBEsol give each one's binding energy as the difference of two total energies (ΔSCF), without and with a whole core hole. Its electron leaves the cell, the valence electrons relax, and the atoms and the other core electrons are held. The hole has no spin, and there is no spin–orbit coupling. Such an energy holds a constant of the PAW file, so only its shift is given, from a reference in the same supercell. Our own code aligns each cell with the perfect one by its far atoms' core levels, and takes out the potential of a charged defect's images, as Kumagai and Oba's point charges (Phys. Rev. B 89, 195205) in the crystal's calculated static permittivity. Bader charges are from critic2, with the smooth valence density summed in the whole density's basins, so they can differ from all-electron ones. The warm-ups start from neutral atoms' density, which in a charged cell draws a harmless warning from VASP's mixer (BRMIX).", "definitions": "A positive shift is to a higher binding energy. It's that between two peaks of one sample, with one Fermi level, in the limit of few defects. A defect that moves the Fermi level also moves all the peaks together, which isn't counted. A charged defect's own potential is counted, with no screening by free carriers or by a nearby defect of the other sign. The initial-state part is from the Kohn–Sham core level in the ground state, and the screening part is the rest, which is negative where the electrons screen the hole better than at the reference. The final state is the one that an SCF with a closed shell reached, and there are no satellites, widths or intensities. Few atoms lie beside a dilute defect, so a shift doesn't show that its peak could be seen. A small v is a vacancy.", "lab_check": "This method missed its lab check, whose mark was a mean miss of 25%. On 36 shifts of a host's atom with one or two known bonds changed, r²SCAN's mean miss was 0.63 eV, or 56% of the measured shifts' mean size (59% in HSE06 and 52% in PBEsol). Of the 34 that were measured at 0.3 eV or more, it gave 33 the right sign and 1 almost no shift, but it gave the smaller shift of Si–H in silicon the wrong sign. All are lines of O, C, Si, Ge or As, so no metal's line was checked, and none was measured at a lone defect in a bulk crystal. They are of the same bond at a surface, at an interface or in a film, where its strain, screening and charge differ. Our shift was too large in 13 of the 14 where our defect was charged (mostly O–H), and too small in 15 of the 22 where it was neutral. On 6 shifts between two forms of a guest, mostly in heavily doped or implanted samples, r²SCAN's mean miss was 2.55 eV (89%), with every sign right. Most of that miss is from two shifts in SiO₂ between forms of opposite charge, which it made about 2.5 times too large.", "known_error": "In our tests in r²SCAN, a cell about twice as large moved 35 shifts at 16 charged defects by a mean 0.02 eV (1.5% of their mean size) and at most 0.08, and 12 shifts at 6 neutral ones by a mean 0.04 eV (6%) and at most 0.15, at a deep defect in silicon. A cutoff of 600 eV with harder PAW files for the light elements moved 20 shifts by a mean 0.01 eV (0.7%). Like atoms' core levels in the perfect cells differ by up to 0.04 eV, and mostly by under 0.01, so a shift of under 0.1 eV means little. Searching 61 defects again, with three times the random moves, found a lower state at 7 of their 183 stable charges (4%).", "notes": ["In our tests on a few gas molecules, the frozen core of this PAW file for Al put two Al 2p shifts a mean 0.15 eV (12%) off all-electron ΔSCF's in PySCF.", "In our tests on a few gas molecules, the frozen core of this PAW file for S made S 2p shifts about 6% larger than all-electron ΔSCF's in PySCF."], "lines": [{"line": "Al 2p", "atom": "Al1", "which": "the defect's own Al", "neighbours_in_r²SCAN": "3 S at 2.32 to 2.43 Å and 1 Zn at 2.49 Å", "Bader_charge_in_r²SCAN_e": 1.79, "against": "the line of Al_Zn(+1) in the same crystal", "shift_eV": {"r²SCAN": -1.81, "HSE06": -1.84, "PBEsol": -1.61}, "agreement_between_methods": "The three methods agree on the sign. They span 0.23 eV, or 13% of their mean size.", "parts_in_r²SCAN_eV": {"initial_state": -1.47, "screening": -0.34}, "alignment_and_images_included_in_r²SCAN_eV": -0.6, "reference_sites_in_r²SCAN": [{"neighbours": "4 S at 2.27 Å", "Bader_charge_e": 2.28}]}, {"line": "Zn 2p", "atom": "Zn2", "which": "the Zn whose bonds the defect changes most, or one of several such, which is on or near a site of its own, 1.7 Å from the nearest part of the defect", "neighbours_in_r²SCAN": "3 S at 2.44 to 2.95 Å and 1 Al at 2.49 Å", "Bader_charge_in_r²SCAN_e": 0.29, "against": "the line of Zn in the perfect crystal", "shift_eV": {"r²SCAN": -0.72, "HSE06": -0.71, "PBEsol": -0.71}, "agreement_between_methods": "The three methods agree on the sign. They span 0.01 eV, or 1% of their mean size.", "parts_in_r²SCAN_eV": {"initial_state": -0.51, "screening": -0.21}, "alignment_and_images_included_in_r²SCAN_eV": -0.3, "reference_sites_in_r²SCAN": [{"neighbours": "4 S at 2.33 Å", "Bader_charge_e": 0.94}]}, {"line": "S 2p", "atom": "S6", "which": "the S whose bonds the defect changes most, or one of several such, which is on or near a site of its own, 2.3 Å from the nearest part of the defect", "neighbours_in_r²SCAN": "1 Al at 2.32 Å and 3 Zn at 2.33 to 2.38 Å", "Bader_charge_in_r²SCAN_e": -1.16, "against": "the line of S in the perfect crystal", "shift_eV": {"r²SCAN": -0.23, "HSE06": -0.25, "PBEsol": -0.24}, "agreement_between_methods": "The three methods agree on the sign. They span 0.02 eV, or 8% of their mean size.", "parts_in_r²SCAN_eV": {"initial_state": -0.2, "screening": -0.03}, "alignment_and_images_included_in_r²SCAN_eV": -0.29, "reference_sites_in_r²SCAN": [{"neighbours": "4 Zn at 2.33 Å", "Bader_charge_e": -0.94}]}], "structure_in_r²SCAN": {"shape": "One Al lies 0.42 Å from a 4-fold site of Zn, with 3 S at 2.32 to 2.43 Å and 1 Zn at 2.49 Å. A 4-fold site of S is empty, 2.17 Å from the Al. Of the host's other atoms, these have drawn together: Zn–Zn from 3.81 to 2.46 Å.", "largest_force_eV_per_Å": 0.03, "triplet_above_the_closed_shell_at_this_structure_and_k_point_eV": 1.65, "nearest_and_most_shifted_atoms": {"columns": "atom, x, y and z (Å from the defect's middle), Bader charge (e), and initial-state shift (eV; Al 2p, S 2p and Zn 2p) from its own site in the perfect crystal, or for one of the defect's own atoms from its reference", "rows": ["Al1 0.541 0.541 -0.767 +1.79 -1.47", "Zn2 -1.220 -1.220 -0.617 +0.29 -0.51", "Zn3 0.271 -1.471 2.156 +0.53 -0.72", "Zn4 -1.472 0.272 2.156 +0.53 -0.72", "S5 -0.510 2.201 -2.010 -1.16 -0.20", "S6 2.201 -0.510 -2.010 -1.16 -0.20", "S7 1.947 1.947 0.634 -1.13 +0.01", "Zn8 0.812 -1.923 -3.307 +0.93 -0.27", "Zn9 -1.923 0.812 -3.307 +0.93 -0.27", "S10 -3.055 1.978 0.844 -0.94 -0.47", "S11 1.978 -3.055 0.844 -0.94 -0.47", "S12 -3.085 -3.085 0.707 -0.94 -0.79", "S13 -0.529 -3.176 -1.906 -0.94 -0.51", "S14 -3.176 -0.529 -1.906 -0.94 -0.51", "S15 2.108 -0.553 3.482 -0.94 -0.52", "S16 -0.553 2.109 3.482 -0.94 -0.52", "S17 -0.569 -3.262 3.519 -0.94 -0.64", "S18 -3.262 -0.569 3.519 -0.94 -0.64", "Zn19 -4.506 -1.918 2.092 +0.93 -0.52"]}, "references": {"Al_Zn(+1)": "One Al lies on a 4-fold site of Zn, with 4 S at 2.27 Å."}, "primitive_cell_Å": ["2.6951 -2.6951 0.0000", "-2.6951 0.0000 -2.6951", "2.6951 2.6951 0.0000"], "supercell_matrix": [[-3, 0, 3], [-3, 0, -3], [-3, -6, -3]], "nearest_image_Å": 16.2}, "run_times": ["r²SCAN relaxation in VASP, with core levels and a triplet's single point, 2 runs (215 to 216 atoms): 1,854 to 2,705 s each on 16 vCPUs (AMD EPYC).", "r²SCAN relaxation of the perfect cell in VASP, with core levels (216 atoms): 794 s on 16 vCPUs (Intel Xeon).", "r²SCAN single point in VASP, and its Bader charges in critic2, 3 runs (215 to 216 atoms): 905 to 1,267 s each on 16 vCPUs (Intel Xeon).", "r²SCAN single points without a core hole and with each, in VASP, from a semilocal warm-up, 4 runs (215 to 216 atoms): 1,336 to 2,840 s each on 16 vCPUs (AMD EPYC, Intel Xeon).", "HSE06 single point without a core hole, in VASP, from a semilocal warm-up, 3 runs (215 to 216 atoms): 3,284 to 4,188 s each on 16 vCPUs (AMD EPYC).", "HSE06 single point with a core hole, in VASP, from a semilocal warm-up, 6 runs (215 to 216 atoms): 3,570 to 6,092 s each on 16 vCPUs (AMD EPYC, Intel Xeon).", "PBEsol single points without a core hole and with each, in VASP, from a semilocal warm-up, 4 runs (215 to 216 atoms): 1,099 to 1,786 s each on 16 vCPUs (AMD EPYC, Intel Xeon).", "PBEsol single point without a core hole, in VASP, from a semilocal warm-up (216 atoms): 475 s on 16 vCPUs (AMD EPYC)."]}